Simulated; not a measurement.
{"material": "amorphous Ba₂Ga₂O₅ on 4H-SiC", "family": "amorphous insulators on GaN and silicon carbide", "design": {"channel": "4H-SiC", "host": "Ba", "guest": "Ga", "share": 0.5, "nitrogen": 0}, "what": "one periodic stack of amorphous Ba₂Ga₂O₅ and 4H-SiC(0001), with two interfaces", "formula": "Ba22Ga22C120H24O67Si120", "method": "Quenched from the melt with the learned potential PET-MAD, and partly relaxed in r²SCAN with the channel's inner planes held. The barriers use this stack's line-up, HSE06 edges for the channel, and dielectric-dependent PBE0 edges for the vibrating glass. The channel is two mirrored halves, whose backs are capped with hydrogen and face each other across a gap.", "check_against_measurements": {"summary": "Barriers for holes were compared with 18 photoemission values from three groups, mostly of simple oxides on GaN. A change of insulator within one group's values was 0.63 eV off, against 1.03 eV for predicting no change, but among the metal oxides alone it was hardly better than predicting no change. Barriers for electrons failed the same check (1.6 eV off, no better than no change), and oxynitrides, the interface's own dipole and the other properties are unchecked.", "properties": {"barrier for holes": {"bar": "missed, with an error in a change of 0.63 eV, where 0.5 was allowed and predicting no change gives 1.03", "least_change_taken_as_resolved": "0.65 eV"}}, "failed": {"barrier for electrons": "an error in a change of 1.63 eV, against a bar of 0.50 and 1.60 for predicting no change"}}, "known_limit": "Against 12 measured cases on GaN and SiC, ten of this method's conduction edges were within about 0.8 eV, as often high as low. MgO's was about 3 eV too low, and that of an oxide of Al and Ti 1.5 eV too high. So a change in the barrier for electrons between insulators was no better than predicting none.", "caveats": ["By our own rule, a cell is partly crystallised if its cations' strongest Bragg peak is over half a perfect crystal's. Glassy ones have 0.15 to 0.4 of it, and some lie between.", "The hybrid's gaps of these glasses can miss those of real films by about 2 eV either way. Silica's is 9.9 eV against a measured 8.9 (Afanas'ev and Stesmans, 2000), and MgO's barriers on GaN are 2.3 eV for holes and 0.1 for electrons, against a measured 1.2 and 2.8 (Supardan and colleagues, 2019)."], "quench_ps": 13.8, "partly_crystallised": false, "strongest_bragg_peak_of_the_cations": 0.202, "barriers_ev": {"electrons": 0.354, "holes": 1.627}, "r2scan_gap_at_one_k_point_ev": 1.963, "largest_force_left_ev_angstrom": 0.056, "structure_from_learned_potential": {"lattice_angstrom": [[9.228, 5.328, 0.0], [-9.228, 5.328, 0.0], [0.0, 0.0, 48.901]], "sites_fractional": [["Si", 0.0008, 0.5029, 0.552], ["Si", 0.1648, 0.839, 0.5604], ["Si", 0.999, 0.0006, 0.5608], ["Si", 0.1681, 0.3383, 0.5606], ["Si", 0.3331, 0.6717, 0.5592], ["Si", 0.333, 0.1708, 0.5613], ["Si", 0.498, 0.5021, 0.56], ["Si", 0.6655, 0.8351, 0.5631], ["Si", 0.5004, 0.0075, 0.5633], ["Si", 0.6622, 0.3306, 0.5603], ["Si", 0.8334, 0.6695, 0.5609], ["Si", 0.8323, 0.1706, 0.5625], ["C", 0.1664, 0.672, 0.5468], ["C", 0.3334, 0.0034, 0.5483], ["C", 0.166, 0.1702, 0.5483], ["C", 0.3323, 0.5036, 0.5468], ["C", 0.5004, 0.8393, 0.5489], ["C", 0.4993, 0.3357, 0.5474], ["C", 0.6669, 0.6686, 0.5483], ["C", 0.8325, 0.0031, 0.5489], ["C", 0.6662, 0.1676, 0.5479], ["C", 0.8314, 0.5005, 0.548], ["C", 0.998, 0.8342, 0.547], ["C", 0.0004, 0.335, 0.5474], ["Si", 0.1675, 0.6685, 0.5078], ["Si", 0.3338, 0.0011, 0.5095], ["Si", 0.1668, 0.1672, 0.5094], ["Si", 0.3336, 0.5004, 0.5087], ["Si", 0.5011, 0.8354, 0.5098], ["Si", 0.4994, 0.3331, 0.509], ["Si", 0.6669, 0.6678, 0.5094], ["Si", 0.8324, 0.0001, 0.5099], ["Si", 0.6657, 0.1655, 0.5095], ["Si", 0.8319, 0.4999, 0.5082], ["Si", 0.9994, 0.834, 0.5089], ["Si", 0.9998, 0.3322, 0.5082], ["C", 0.1667, 0.5, 0.4961], ["C", 0.3333, 0.8333, 0.4961], ["C", 0.1667, 1.0, 0.4961], ["C", 0.3333, 0.3333, 0.4961], ["C", 0.5, 0.6667, 0.4961], ["C", 0.5, 0.1667, 0.4961], ["C", 0.6667, 0.5, 0.4961], ["C", 0.8333, 0.8333, 0.4961], ["C", 0.6667, 1.0, 0.4961], ["C", 0.8333, 0.3333, 0.4961], ["C", 0.0, 0.6667, 0.4961], ["C", 0.0, 0.1667, 0.4961], ["Si", 0.1667, 0.5, 0.4574], ["Si", 0.3333, 0.8333, 0.4574], ["Si", 0.1667, 1.0, 0.4574], ["Si", 0.3333, 0.3333, 0.4574], ["Si", 0.5, 0.6667, 0.4574], ["Si", 0.5, 0.1667, 0.4574], ["Si", 0.6667, 0.5, 0.4574], ["Si", 0.8333, 0.8333, 0.4574], ["Si", 0.6667, 1.0, 0.4574], ["Si", 0.8333, 0.3333, 0.4574], ["Si", 0.0, 0.6667, 0.4574], ["Si", 0.0, 0.1667, 0.4574], ["C", 0.1667, 0.6667, 0.4445], ["C", 0.3333, 0.0, 0.4445], ["C", 0.1667, 0.1667, 0.4445], ["C", 0.3333, 0.5, 0.4445], ["C", 0.5, 0.8333, 0.4445], ["C", 0.5, 0.3333, 0.4445], ["C", 0.6667, 0.6667, 0.4445], ["C", 0.8333, 0.0, 0.4445], ["C", 0.6667, 0.1667, 0.4445], ["C", 0.8333, 0.5, 0.4445], ["C", 0.0, 0.8333, 0.4445], ["C", 0.0, 0.3333, 0.4445], ["Si", 0.1667, 0.6667, 0.4059], ["Si", 0.3333, 0.0, 0.4059], ["Si", 0.1667, 0.1667, 0.4059], ["Si", 0.3333, 0.5, 0.4059], ["Si", 0.5, 0.8333, 0.4059], ["Si", 0.5, 0.3333, 0.4059], ["Si", 0.6667, 0.6667, 0.4059], ["Si", 0.8333, 0.0, 0.4059], ["Si", 0.6667, 0.1667, 0.4059], ["Si", 0.8333, 0.5, 0.4059], ["Si", 0.0, 0.8333, 0.4059], ["Si", 0.0, 0.3333, 0.4059], ["C", 1.0, 0.5, 0.3932], ["C", 0.1667, 0.8333, 0.3932], ["C", 0.0, 0.0, 0.3932], ["C", 0.1667, 0.3333, 0.3932], ["C", 0.3333, 0.6667, 0.3932], ["C", 0.3333, 0.1667, 0.3932], ["C", 0.5, 0.5, 0.3932], ["C", 0.6667, 0.8333, 0.3932], ["C", 0.5, 1.0, 0.3932], ["C", 0.6667, 0.3333, 0.3932], ["C", 0.8333, 0.6667, 0.3932], ["C", 0.8333, 0.1667, 0.3932], ["Si", 1.0, 0.5, 0.3544], ["Si", 0.1667, 0.8333, 0.3544], ["Si", 0.0, 0.0, 0.3544], ["Si", 0.1667, 0.3333, 0.3544], ["Si", 0.3333, 0.6667, 0.3544], ["Si", 0.3333, 0.1667, 0.3544], ["Si", 0.5, 0.5, 0.3544], ["Si", 0.6667, 0.8333, 0.3544], ["Si", 0.5, 1.0, 0.3544], ["Si", 0.6667, 0.3333, 0.3544], ["Si", 0.8333, 0.6667, 0.3544], ["Si", 0.8333, 0.1667, 0.3544], ["C", 0.1667, 0.6667, 0.3415], ["C", 0.3333, 0.0, 0.3415], ["C", 0.1667, 0.1667, 0.3415], ["C", 0.3333, 0.5, 0.3415], ["C", 0.5, 0.8333, 0.3415], ["C", 0.5, 0.3333, 0.3415], ["C", 0.6667, 0.6667, 0.3415], ["C", 0.8333, 0.0, 0.3415], ["C", 0.6667, 0.1667, 0.3415], ["C", 0.8333, 0.5, 0.3415], ["C", 0.0, 0.8333, 0.3415], ["C", 0.0, 0.3333, 0.3415], ["H", 0.1667, 0.6667, 0.3197], ["H", 0.3333, 0.0, 0.3197], ["H", 0.1667, 0.1667, 0.3197], ["H", 0.3333, 0.5, 0.3197], ["H", 0.5, 0.8333, 0.3197], ["H", 0.5, 0.3333, 0.3197], ["H", 0.6667, 0.6667, 0.3197], ["H", 0.8333, 0.0, 0.3197], ["H", 0.6667, 0.1667, 0.3197], ["H", 0.8333, 0.5, 0.3197], ["H", 0.0, 0.8333, 0.3197], ["H", 0.0, 0.3333, 0.3197], ["Si", 0.9996, 0.5012, 0.0002], ["Si", 0.168, 0.8333, 0.0003], ["Si", 0.0009, 0.9998, 0.0002], ["Si", 0.1686, 0.3332, 0.0008], ["Si", 0.3348, 0.67, 0.9994], ["Si", 0.3311, 0.1676, 0.0015], ["Si", 0.4996, 0.5013, 0.0004], ["Si", 0.6678, 0.8353, 0.0002], ["Si", 0.5018, 0.0008, 0.0008], ["Si", 0.6638, 0.3299, 0.9985], ["Si", 0.8314, 0.666, 0.9996], ["Si", 0.834, 0.1658, 1.0], ["C", 0.167, 0.6673, 0.0129], ["C", 0.3331, 0.0004, 0.0128], ["C", 0.1655, 0.1657, 0.0137], ["C", 0.3335, 0.5023, 0.0129], ["C", 0.5013, 0.8344, 0.0131], ["C", 0.5, 0.3336, 0.0129], ["C", 0.6667, 0.6676, 0.0125], ["C", 0.8347, 0.0003, 0.0132], ["C", 0.668, 0.1673, 0.0127], ["C", 0.8304, 0.498, 0.0121], ["C", 0.0007, 0.8325, 0.0124], ["C", 0.0005, 0.3343, 0.0123], ["Si", 0.1667, 0.6667, 0.0515], ["Si", 0.333, 0.9998, 0.0517], ["Si", 0.1663, 0.1664, 0.0519], ["Si", 0.3334, 0.5007, 0.0515], ["Si", 0.5004, 0.8335, 0.0515], ["Si", 0.5004, 0.3336, 0.0515], ["Si", 0.6667, 0.6668, 0.0514], ["Si", 0.8334, 0.0, 0.0516], ["Si", 0.667, 0.167, 0.0513], ["Si", 0.8324, 0.4993, 0.0511], ["Si", 0.0002, 0.8331, 0.0514], ["Si", 1.0, 0.3336, 0.0513], ["C", 0.1667, 0.5, 0.0642], ["C", 0.3333, 0.8333, 0.0642], ["C", 0.1667, 1.0, 0.0642], ["C", 0.3333, 0.3333, 0.0642], ["C", 0.5, 0.6667, 0.0642], ["C", 0.5, 0.1667, 0.0642], ["C", 0.6667, 0.5, 0.0642], ["C", 0.8333, 0.8333, 0.0642], ["C", 0.6667, 1.0, 0.0642], ["C", 0.8333, 0.3333, 0.0642], ["C", 0.0, 0.6667, 0.0642], ["C", 0.0, 0.1667, 0.0642], ["Si", 0.1667, 0.5, 0.103], ["Si", 0.3333, 0.8333, 0.103], ["Si", 0.1667, 1.0, 0.103], ["Si", 0.3333, 0.3333, 0.103], ["Si", 0.5, 0.6667, 0.103], ["Si", 0.5, 0.1667, 0.103], ["Si", 0.6667, 0.5, 0.103], ["Si", 0.8333, 0.8333, 0.103], ["Si", 0.6667, 1.0, 0.103], ["Si", 0.8333, 0.3333, 0.103], ["Si", 0.0, 0.6667, 0.103], ["Si", 0.0, 0.1667, 0.103], ["C", 0.1667, 0.6667, 0.1159], ["C", 0.3333, 0.0, 0.1159], ["C", 0.1667, 0.1667, 0.1159], ["C", 0.3333, 0.5, 0.1159], ["C", 0.5, 0.8333, 0.1159], ["C", 0.5, 0.3333, 0.1159], ["C", 0.6667, 0.6667, 0.1159], ["C", 0.8333, 0.0, 0.1159], ["C", 0.6667, 0.1667, 0.1159], ["C", 0.8333, 0.5, 0.1159], ["C", 0.0, 0.8333, 0.1159], ["C", 0.0, 0.3333, 0.1159], ["Si", 0.1667, 0.6667, 0.1545], ["Si", 0.3333, 0.0, 0.1545], ["Si", 0.1667, 0.1667, 0.1545], ["Si", 0.3333, 0.5, 0.1545], ["Si", 0.5, 0.8333, 0.1545], ["Si", 0.5, 0.3333, 0.1545], ["Si", 0.6667, 0.6667, 0.1545], ["Si", 0.8333, 0.0, 0.1545], ["Si", 0.6667, 0.1667, 0.1545], ["Si", 0.8333, 0.5, 0.1545], ["Si", 0.0, 0.8333, 0.1545], ["Si", 0.0, 0.3333, 0.1545], ["C", 1.0, 0.5, 0.1672], ["C", 0.1667, 0.8333, 0.1672], ["C", 0.0, 0.0, 0.1672], ["C", 0.1667, 0.3333, 0.1672], ["C", 0.3333, 0.6667, 0.1672], ["C", 0.3333, 0.1667, 0.1672], ["C", 0.5, 0.5, 0.1672], ["C", 0.6667, 0.8333, 0.1672], ["C", 0.5, 1.0, 0.1672], ["C", 0.6667, 0.3333, 0.1672], ["C", 0.8333, 0.6667, 0.1672], ["C", 0.8333, 0.1667, 0.1672], ["Si", 1.0, 0.5, 0.206], ["Si", 0.1667, 0.8333, 0.206], ["Si", 0.0, 0.0, 0.206], ["Si", 0.1667, 0.3333, 0.206], ["Si", 0.3333, 0.6667, 0.206], ["Si", 0.3333, 0.1667, 0.206], ["Si", 0.5, 0.5, 0.206], ["Si", 0.6667, 0.8333, 0.206], ["Si", 0.5, 1.0, 0.206], ["Si", 0.6667, 0.3333, 0.206], ["Si", 0.8333, 0.6667, 0.206], ["Si", 0.8333, 0.1667, 0.206], ["C", 0.1667, 0.6667, 0.2189], ["C", 0.3333, 0.0, 0.2189], ["C", 0.1667, 0.1667, 0.2189], ["C", 0.3333, 0.5, 0.2189], ["C", 0.5, 0.8333, 0.2189], ["C", 0.5, 0.3333, 0.2189], ["C", 0.6667, 0.6667, 0.2189], ["C", 0.8333, 0.0, 0.2189], ["C", 0.6667, 0.1667, 0.2189], ["C", 0.8333, 0.5, 0.2189], ["C", 0.0, 0.8333, 0.2189], ["C", 0.0, 0.3333, 0.2189], ["H", 0.1667, 0.6667, 0.2407], ["H", 0.3333, 0.0, 0.2407], ["H", 0.1667, 0.1667, 0.2407], ["H", 0.3333, 0.5, 0.2407], ["H", 0.5, 0.8333, 0.2407], ["H", 0.5, 0.3333, 0.2407], ["H", 0.6667, 0.6667, 0.2407], ["H", 0.8333, 0.0, 0.2407], ["H", 0.6667, 0.1667, 0.2407], ["H", 0.8333, 0.5, 0.2407], ["H", 0.0, 0.8333, 0.2407], ["H", 0.0, 0.3333, 0.2407], ["O", 0.1549, 0.8308, 0.5934], ["Ga", 0.8412, 0.3536, 0.8501], ["O", 0.6612, 0.8291, 0.5958], ["Ga", 0.9576, 0.7819, 0.6685], ["O", 0.8444, 0.4987, 0.7288], ["Ba", 0.644, 0.6338, 0.6345], ["O", 0.6768, 0.845, 0.9665], ["O", 0.3037, 0.2961, 0.6796], ["O", 0.8383, 0.1575, 0.9665], ["O", 0.5301, 0.5139, 0.8763], ["O", 0.0556, 0.8994, 0.6966], ["O", 0.911, 0.8786, 0.642], ["Ga", 0.4593, 0.2794, 0.6698], ["O", 0.3954, 0.6525, 0.7672], ["O", 0.3392, 0.1794, 0.5945], ["O", 0.5599, 0.9374, 0.8317], ["Ga", 0.3591, 0.8176, 0.8241], ["Ga", 0.9959, 0.8244, 0.6125], ["O", 0.2301, 0.1918, 0.8748], ["O", 0.5609, 0.3148, 0.7026], ["O", 0.3421, 0.6887, 0.9663], ["Ga", 0.8943, 0.2655, 0.6889], ["O", 0.7837, 0.6284, 0.6817], ["O", 0.3201, 0.6353, 0.8341], ["O", 0.8662, 0.9107, 0.8287], ["Ga", 0.651, 0.1291, 0.8211], ["O", 0.8672, 0.0133, 0.9141], ["O", 0.0076, 0.4818, 0.7727], ["Ba", 0.1243, 0.9863, 0.9188], ["O", 0.4933, 0.4998, 0.967], ["O", 0.3944, 0.1013, 0.6494], ["O", 0.822, 0.3672, 0.6722], ["O", 0.6604, 0.3299, 0.5934], ["Ga", 0.3403, 0.7882, 0.7582], ["Ba", 0.8622, 0.7516, 0.7332], ["Ga", 0.0293, 0.5242, 0.7362], ["O", 0.4937, 0.004, 0.9672], ["O", 0.3281, 0.1739, 0.9673], ["Ga", 0.89, 0.9672, 0.793], ["O", 0.6527, 0.6143, 0.7756], ["Ba", 0.3249, 0.9841, 0.7053], ["Ga", 0.9915, 0.665, 0.9506], ["O", 0.8431, 0.6633, 0.5944], ["O", 0.3789, 0.0188, 0.9242], ["O", 0.6493, 0.3126, 0.965], ["O", 0.3138, 0.6644, 0.5922], ["Ga", 0.6012, 0.9204, 0.7107], ["O", 0.022, 0.9135, 0.778], ["Ba", 0.5232, 0.3365, 0.7593], ["Ga", 0.4838, 0.1754, 0.9468], ["Ba", 0.1588, 0.6338, 0.8765], ["O", 0.7128, 0.9121, 0.7775], ["O", 0.8374, 0.6685, 0.9661], ["Ga", 0.1635, 0.1106, 0.7721], ["Ga", 0.5912, 0.7346, 0.761], ["O", 0.5867, 0.1917, 0.7934], ["O", 0.9989, 0.6877, 0.9145], ["Ba", 0.1517, 0.1727, 0.6339], ["O", 0.2966, 0.2504, 0.7951], ["O", 0.9677, 0.206, 0.6616], ["O", 0.2838, 0.8834, 0.8516], ["O", 0.1708, 0.3537, 0.5942], ["Ba", 0.7884, 0.189, 0.7606], ["O", 0.9974, 0.9989, 0.9666], ["O", 0.8547, 0.2286, 0.8249], ["O", 0.4804, 0.5016, 0.5931], ["O", 0.6203, 0.7633, 0.7232], ["O", 0.0423, 0.3859, 0.7143], ["Ba", 0.3277, 0.8282, 0.6339], ["O", 0.6354, 0.2326, 0.8536], ["Ba", 0.9925, 0.6821, 0.8019], ["Ga", 0.8377, 0.9979, 0.9504], ["O", 0.2631, 0.1342, 0.7408], ["Ba", 0.345, 0.564, 0.6945], ["Ba", 0.53, 0.6722, 0.9261], ["O", 0.7767, 0.0974, 0.7099], ["Ba", 0.7408, 0.0156, 0.6337], ["O", 0.0428, 0.7251, 0.6419], ["Ba", 0.5201, 0.9974, 0.884], ["Ba", 0.9563, 0.1127, 0.8626], ["Ga", 0.4958, 0.2055, 0.6158], ["Ba", 0.3619, 0.1456, 0.833], ["O", 0.8971, 0.5445, 0.8479], ["O", 0.9198, 0.3396, 0.8828], ["O", 0.006, 0.9886, 0.5937], ["Ga", 0.3494, 0.8467, 0.9454], ["O", 0.2852, 0.413, 0.9176], ["Ga", 0.3416, 0.3474, 0.9486], ["O", 0.3574, 0.5676, 0.6437], ["O", 0.4934, 0.8629, 0.6794], ["O", 0.8463, 0.1943, 0.595], ["Ga", 0.3294, 0.5177, 0.6087], ["Ba", 0.0152, 0.343, 0.9302], ["Ba", 0.892, 0.4425, 0.6235], ["O", 0.5015, 0.0274, 0.5969], ["O", 0.5766, 0.3711, 0.6402], ["Ba", 0.082, 0.1474, 0.709], ["O", 0.1777, 0.3262, 0.9677], ["O", 0.0, 0.5113, 0.9664], ["Ga", 0.372, 0.3555, 0.8906], ["O", 0.0083, 0.1518, 0.776], ["O", 0.2804, 0.8273, 0.7911], ["O", 0.4924, 0.9427, 0.7394], ["O", 0.462, 0.3088, 0.9221], ["Ba", 0.5969, 0.692, 0.8277], ["Ga", 0.7505, 0.4515, 0.6949], ["Ba", 0.7392, 0.4857, 0.8945], ["O", 0.3668, 0.7674, 0.9131], ["O", 0.1692, 0.8262, 0.9654], ["O", 0.1942, 0.7063, 0.7312], ["Ba", 0.1894, 0.4319, 0.7958]]}, "structure_after_r2scan": {"lattice_angstrom": [[9.228, 5.328, 0.0], [-9.228, 5.328, 0.0], [0.0, 0.0, 48.901]], "sites_fractional": [["Si", 0.0008, 0.5012, 0.5519], ["Si", 0.1654, 0.8379, 0.5603], ["Si", 0.9983, 0.998, 0.5614], ["Si", 0.1675, 0.3353, 0.5606], ["Si", 0.3323, 0.6686, 0.5592], ["Si", 0.3341, 0.1689, 0.5611], ["Si", 0.4982, 0.4999, 0.5599], ["Si", 0.6646, 0.8316, 0.5632], ["Si", 0.5004, 0.0049, 0.5628], ["Si", 0.6625, 0.329, 0.5599], ["Si", 0.8333, 0.6671, 0.5607], ["Si", 0.8313, 0.1679, 0.5625], ["C", 0.1664, 0.6705, 0.5468], ["C", 0.3337, 0.0018, 0.548], ["C", 0.1655, 0.1674, 0.5486], ["C", 0.3321, 0.5012, 0.5468], ["C", 0.4999, 0.8366, 0.5489], ["C", 0.4993, 0.3343, 0.5471], ["C", 0.6667, 0.6665, 0.5482], ["C", 0.8321, 0.0007, 0.5491], ["C", 0.6662, 0.1658, 0.5476], ["C", 0.8315, 0.4989, 0.5476], ["C", 0.9981, 0.8329, 0.5472], ["C", 0.9999, 0.3331, 0.5476], ["Si", 0.1673, 0.6682, 0.5078], ["Si", 0.3338, 0.0008, 0.5095], ["Si", 0.1668, 0.1667, 0.5096], ["Si", 0.3336, 0.4999, 0.5088], ["Si", 0.501, 0.8348, 0.5098], ["Si", 0.4993, 0.3328, 0.509], ["Si", 0.667, 0.6674, 0.5095], ["Si", 0.8323, 0.9995, 0.5101], ["Si", 0.6657, 0.165, 0.5094], ["Si", 0.8321, 0.4996, 0.5081], ["Si", 0.9994, 0.8339, 0.509], ["Si", 0.9998, 0.3321, 0.5083], ["C", 0.1667, 0.5, 0.4961], ["C", 0.3333, 0.8333, 0.4961], ["C", 0.1667, 1.0, 0.4961], ["C", 0.3333, 0.3333, 0.4961], ["C", 0.5, 0.6667, 0.4961], ["C", 0.5, 0.1667, 0.4961], ["C", 0.6667, 0.5, 0.4961], ["C", 0.8333, 0.8333, 0.4961], ["C", 0.6667, 1.0, 0.4961], ["C", 0.8333, 0.3333, 0.4961], ["C", 0.0, 0.6667, 0.4961], ["C", 0.0, 0.1667, 0.4961], ["Si", 0.1667, 0.5, 0.4574], ["Si", 0.3333, 0.8333, 0.4574], ["Si", 0.1667, 1.0, 0.4574], ["Si", 0.3333, 0.3333, 0.4574], ["Si", 0.5, 0.6667, 0.4574], ["Si", 0.5, 0.1667, 0.4574], ["Si", 0.6667, 0.5, 0.4574], ["Si", 0.8333, 0.8333, 0.4574], ["Si", 0.6667, 1.0, 0.4574], ["Si", 0.8333, 0.3333, 0.4574], ["Si", 0.0, 0.6667, 0.4574], ["Si", 0.0, 0.1667, 0.4574], ["C", 0.1667, 0.6667, 0.4445], ["C", 0.3333, 0.0, 0.4445], ["C", 0.1667, 0.1667, 0.4445], ["C", 0.3333, 0.5, 0.4445], ["C", 0.5, 0.8333, 0.4445], ["C", 0.5, 0.3333, 0.4445], ["C", 0.6667, 0.6667, 0.4445], ["C", 0.8333, 0.0, 0.4445], ["C", 0.6667, 0.1667, 0.4445], ["C", 0.8333, 0.5, 0.4445], ["C", 0.0, 0.8333, 0.4445], ["C", 0.0, 0.3333, 0.4445], ["Si", 0.1667, 0.6667, 0.4059], ["Si", 0.3333, 0.0, 0.4059], ["Si", 0.1667, 0.1667, 0.4059], ["Si", 0.3333, 0.5, 0.4059], ["Si", 0.5, 0.8333, 0.4059], ["Si", 0.5, 0.3333, 0.4059], ["Si", 0.6667, 0.6667, 0.4059], ["Si", 0.8333, 0.0, 0.4059], ["Si", 0.6667, 0.1667, 0.4059], ["Si", 0.8333, 0.5, 0.4059], ["Si", 0.0, 0.8333, 0.4059], ["Si", 0.0, 0.3333, 0.4059], ["C", 1.0, 0.5, 0.3932], ["C", 0.1667, 0.8333, 0.3932], ["C", 0.0, 0.0, 0.3932], ["C", 0.1667, 0.3333, 0.3932], ["C", 0.3333, 0.6667, 0.3932], ["C", 0.3333, 0.1667, 0.3932], ["C", 0.5, 0.5, 0.3932], ["C", 0.6667, 0.8333, 0.3932], ["C", 0.5, 1.0, 0.3932], ["C", 0.6667, 0.3333, 0.3932], ["C", 0.8333, 0.6667, 0.3932], ["C", 0.8333, 0.1667, 0.3932], ["Si", 1.0, 0.5, 0.3544], ["Si", 0.1667, 0.8333, 0.3544], ["Si", 0.0, 0.0, 0.3544], ["Si", 0.1667, 0.3333, 0.3544], ["Si", 0.3333, 0.6667, 0.3544], ["Si", 0.3333, 0.1667, 0.3544], ["Si", 0.5, 0.5, 0.3544], ["Si", 0.6667, 0.8333, 0.3544], ["Si", 0.5, 1.0, 0.3544], ["Si", 0.6667, 0.3333, 0.3544], ["Si", 0.8333, 0.6667, 0.3544], ["Si", 0.8333, 0.1667, 0.3544], ["C", 0.1667, 0.6667, 0.3415], ["C", 0.3333, 0.0, 0.3415], ["C", 0.1667, 0.1667, 0.3415], ["C", 0.3333, 0.5, 0.3415], ["C", 0.5, 0.8333, 0.3415], ["C", 0.5, 0.3333, 0.3415], ["C", 0.6667, 0.6667, 0.3415], ["C", 0.8333, 0.0, 0.3415], ["C", 0.6667, 0.1667, 0.3415], ["C", 0.8333, 0.5, 0.3415], ["C", 0.0, 0.8333, 0.3415], ["C", 0.0, 0.3333, 0.3415], ["H", 0.1667, 0.6667, 0.3197], ["H", 0.3333, 0.0, 0.3197], ["H", 0.1667, 0.1667, 0.3197], ["H", 0.3333, 0.5, 0.3197], ["H", 0.5, 0.8333, 0.3197], ["H", 0.5, 0.3333, 0.3197], ["H", 0.6667, 0.6667, 0.3197], ["H", 0.8333, 0.0, 0.3197], ["H", 0.6667, 0.1667, 0.3197], ["H", 0.8333, 0.5, 0.3197], ["H", 0.0, 0.8333, 0.3197], ["H", 0.0, 0.3333, 0.3197], ["Si", 0.9995, 0.4994, 0.0003], ["Si", 0.1681, 0.8316, 0.0001], ["Si", 0.0002, 0.9987, 0.9997], ["Si", 0.1699, 0.332, 0.0006], ["Si", 0.3343, 0.6677, 0.9997], ["Si", 0.3314, 0.1655, 0.0013], ["Si", 0.5, 0.4997, 0.0006], ["Si", 0.6666, 0.8331, 0.0004], ["Si", 0.5022, 0.9991, 0.001], ["Si", 0.6642, 0.3285, 0.9986], ["Si", 0.832, 0.6652, 0.9993], ["Si", 0.8337, 0.1642, 0.9996], ["C", 0.1667, 0.6658, 0.0129], ["C", 0.3334, 0.9989, 0.0127], ["C", 0.1655, 0.1639, 0.0134], ["C", 0.3339, 0.5009, 0.013], ["C", 0.5007, 0.8327, 0.0132], ["C", 0.4999, 0.3319, 0.0128], ["C", 0.6671, 0.6663, 0.0125], ["C", 0.8342, 0.9989, 0.013], ["C", 0.6684, 0.166, 0.0127], ["C", 0.8306, 0.4971, 0.0121], ["C", 0.001, 0.8321, 0.0121], ["C", 0.0009, 0.3326, 0.012], ["Si", 0.1666, 0.6665, 0.0514], ["Si", 0.3329, 0.9995, 0.0516], ["Si", 0.1662, 0.1659, 0.0517], ["Si", 0.3334, 0.5005, 0.0514], ["Si", 0.5002, 0.8331, 0.0516], ["Si", 0.5003, 0.3332, 0.0514], ["Si", 0.6668, 0.6665, 0.0513], ["Si", 0.8335, 0.9999, 0.0514], ["Si", 0.6673, 0.1667, 0.0513], ["Si", 0.8322, 0.4991, 0.051], ["Si", 0.0003, 0.8331, 0.0512], ["Si", 0.0001, 0.3332, 0.0512], ["C", 0.1667, 0.5, 0.0642], ["C", 0.3333, 0.8333, 0.0642], ["C", 0.1667, 1.0, 0.0642], ["C", 0.3333, 0.3333, 0.0642], ["C", 0.5, 0.6667, 0.0642], ["C", 0.5, 0.1667, 0.0642], ["C", 0.6667, 0.5, 0.0642], ["C", 0.8333, 0.8333, 0.0642], ["C", 0.6667, 1.0, 0.0642], ["C", 0.8333, 0.3333, 0.0642], ["C", 0.0, 0.6667, 0.0642], ["C", 0.0, 0.1667, 0.0642], ["Si", 0.1667, 0.5, 0.103], ["Si", 0.3333, 0.8333, 0.103], ["Si", 0.1667, 1.0, 0.103], ["Si", 0.3333, 0.3333, 0.103], ["Si", 0.5, 0.6667, 0.103], ["Si", 0.5, 0.1667, 0.103], ["Si", 0.6667, 0.5, 0.103], ["Si", 0.8333, 0.8333, 0.103], ["Si", 0.6667, 1.0, 0.103], ["Si", 0.8333, 0.3333, 0.103], ["Si", 0.0, 0.6667, 0.103], ["Si", 0.0, 0.1667, 0.103], ["C", 0.1667, 0.6667, 0.1159], ["C", 0.3333, 0.0, 0.1159], ["C", 0.1667, 0.1667, 0.1159], ["C", 0.3333, 0.5, 0.1159], ["C", 0.5, 0.8333, 0.1159], ["C", 0.5, 0.3333, 0.1159], ["C", 0.6667, 0.6667, 0.1159], ["C", 0.8333, 0.0, 0.1159], ["C", 0.6667, 0.1667, 0.1159], ["C", 0.8333, 0.5, 0.1159], ["C", 0.0, 0.8333, 0.1159], ["C", 0.0, 0.3333, 0.1159], ["Si", 0.1667, 0.6667, 0.1545], ["Si", 0.3333, 0.0, 0.1545], ["Si", 0.1667, 0.1667, 0.1545], ["Si", 0.3333, 0.5, 0.1545], ["Si", 0.5, 0.8333, 0.1545], ["Si", 0.5, 0.3333, 0.1545], ["Si", 0.6667, 0.6667, 0.1545], ["Si", 0.8333, 0.0, 0.1545], ["Si", 0.6667, 0.1667, 0.1545], ["Si", 0.8333, 0.5, 0.1545], ["Si", 0.0, 0.8333, 0.1545], ["Si", 0.0, 0.3333, 0.1545], ["C", 1.0, 0.5, 0.1672], ["C", 0.1667, 0.8333, 0.1672], ["C", 0.0, 0.0, 0.1672], ["C", 0.1667, 0.3333, 0.1672], ["C", 0.3333, 0.6667, 0.1672], ["C", 0.3333, 0.1667, 0.1672], ["C", 0.5, 0.5, 0.1672], ["C", 0.6667, 0.8333, 0.1672], ["C", 0.5, 1.0, 0.1672], ["C", 0.6667, 0.3333, 0.1672], ["C", 0.8333, 0.6667, 0.1672], ["C", 0.8333, 0.1667, 0.1672], ["Si", 1.0, 0.5, 0.206], ["Si", 0.1667, 0.8333, 0.206], ["Si", 0.0, 0.0, 0.206], ["Si", 0.1667, 0.3333, 0.206], ["Si", 0.3333, 0.6667, 0.206], ["Si", 0.3333, 0.1667, 0.206], ["Si", 0.5, 0.5, 0.206], ["Si", 0.6667, 0.8333, 0.206], ["Si", 0.5, 1.0, 0.206], ["Si", 0.6667, 0.3333, 0.206], ["Si", 0.8333, 0.6667, 0.206], ["Si", 0.8333, 0.1667, 0.206], ["C", 0.1667, 0.6667, 0.2189], ["C", 0.3333, 0.0, 0.2189], ["C", 0.1667, 0.1667, 0.2189], ["C", 0.3333, 0.5, 0.2189], ["C", 0.5, 0.8333, 0.2189], ["C", 0.5, 0.3333, 0.2189], ["C", 0.6667, 0.6667, 0.2189], ["C", 0.8333, 0.0, 0.2189], ["C", 0.6667, 0.1667, 0.2189], ["C", 0.8333, 0.5, 0.2189], ["C", 0.0, 0.8333, 0.2189], ["C", 0.0, 0.3333, 0.2189], ["H", 0.1667, 0.6667, 0.2407], ["H", 0.3333, 0.0, 0.2407], ["H", 0.1667, 0.1667, 0.2407], ["H", 0.3333, 0.5, 0.2407], ["H", 0.5, 0.8333, 0.2407], ["H", 0.5, 0.3333, 0.2407], ["H", 0.6667, 0.6667, 0.2407], ["H", 0.8333, 0.0, 0.2407], ["H", 0.6667, 0.1667, 0.2407], ["H", 0.8333, 0.5, 0.2407], ["H", 0.0, 0.8333, 0.2407], ["H", 0.0, 0.3333, 0.2407], ["O", 0.159, 0.8325, 0.5934], ["Ga", 0.8693, 0.3408, 0.8504], ["O", 0.6576, 0.8211, 0.5959], ["Ga", 0.9645, 0.7612, 0.6684], ["O", 0.8551, 0.472, 0.7292], ["Ba", 0.6436, 0.6163, 0.6349], ["O", 0.6725, 0.8403, 0.9668], ["O", 0.3216, 0.291, 0.6802], ["O", 0.8378, 0.1553, 0.9659], ["O", 0.535, 0.4889, 0.8738], ["O", 0.0678, 0.8766, 0.6964], ["O", 0.9125, 0.8593, 0.6429], ["Ga", 0.4702, 0.2627, 0.6702], ["O", 0.4065, 0.6262, 0.7669], ["O", 0.3439, 0.1765, 0.5944], ["O", 0.5832, 0.9223, 0.8333], ["Ga", 0.381, 0.806, 0.8251], ["Ga", 0.9972, 0.8158, 0.6124], ["O", 0.2352, 0.1735, 0.8765], ["O", 0.5721, 0.2861, 0.7026], ["O", 0.3401, 0.6825, 0.9665], ["Ga", 0.9079, 0.2447, 0.6898], ["O", 0.7938, 0.6026, 0.6817], ["O", 0.3338, 0.6201, 0.8344], ["O", 0.8805, 0.886, 0.8289], ["Ga", 0.6706, 0.1143, 0.8229], ["O", 0.8346, 0.9858, 0.9134], ["O", 0.0206, 0.4554, 0.7735], ["Ba", 0.133, 0.9791, 0.9206], ["O", 0.4961, 0.497, 0.9672], ["O", 0.3941, 0.0882, 0.6487], ["O", 0.8349, 0.3436, 0.6724], ["O", 0.6614, 0.3281, 0.5928], ["Ga", 0.3534, 0.7647, 0.7588], ["Ba", 0.8764, 0.7265, 0.7333], ["Ga", 0.0408, 0.4997, 0.7371], ["O", 0.4961, 0.0008, 0.9674], ["O", 0.3294, 0.1684, 0.9668], ["Ga", 0.9043, 0.9405, 0.7932], ["O", 0.6624, 0.5876, 0.7749], ["Ba", 0.3393, 0.9639, 0.706], ["Ga", 0.9913, 0.6598, 0.9508], ["O", 0.8434, 0.658, 0.5942], ["O", 0.3875, 0.0127, 0.9234], ["O", 0.6507, 0.3096, 0.9651], ["O", 0.3111, 0.6579, 0.5922], ["Ga", 0.6155, 0.9004, 0.7108], ["O", 0.0358, 0.8871, 0.778], ["Ba", 0.538, 0.311, 0.7597], ["Ga", 0.4874, 0.1691, 0.947], ["Ba", 0.1767, 0.628, 0.8773], ["O", 0.7265, 0.8838, 0.7776], ["O", 0.839, 0.6683, 0.9658], ["Ga", 0.1789, 0.0849, 0.773], ["Ga", 0.6023, 0.7086, 0.7603], ["O", 0.6042, 0.1732, 0.7951], ["O", 0.0012, 0.6758, 0.9144], ["Ba", 0.1684, 0.1693, 0.6338], ["O", 0.3094, 0.224, 0.7963], ["O", 0.9834, 0.1832, 0.6634], ["O", 0.3117, 0.8774, 0.8523], ["O", 0.17, 0.3479, 0.5943], ["Ba", 0.8033, 0.1635, 0.7619], ["O", 0.9949, 0.9987, 0.9659], ["O", 0.8753, 0.2127, 0.8249], ["O", 0.481, 0.4971, 0.5931], ["O", 0.6343, 0.7419, 0.7227], ["O", 0.0563, 0.3647, 0.7149], ["Ba", 0.3331, 0.8205, 0.6336], ["O", 0.6626, 0.221, 0.8555], ["Ba", 0.0141, 0.6611, 0.8021], ["Ga", 0.8313, 0.9921, 0.9502], ["O", 0.2781, 0.112, 0.7414], ["Ba", 0.3498, 0.5503, 0.6944], ["Ba", 0.5461, 0.6661, 0.9265], ["O", 0.7905, 0.0772, 0.7111], ["Ba", 0.7593, 0.0059, 0.6335], ["O", 0.0469, 0.7085, 0.6407], ["Ba", 0.5523, 0.9868, 0.8865], ["Ba", 0.9634, 0.0888, 0.8633], ["Ga", 0.5001, 0.1934, 0.615], ["Ba", 0.3836, 0.1379, 0.836], ["O", 0.9184, 0.5295, 0.848], ["O", 0.9563, 0.3299, 0.8818], ["O", 0.0027, 0.983, 0.5945], ["Ga", 0.357, 0.8415, 0.9456], ["O", 0.2936, 0.4064, 0.9171], ["Ga", 0.347, 0.3436, 0.9489], ["O", 0.3589, 0.5571, 0.6435], ["O", 0.5062, 0.849, 0.6797], ["O", 0.8445, 0.1892, 0.5951], ["Ga", 0.3293, 0.5122, 0.6083], ["Ba", 0.0253, 0.3453, 0.9312], ["Ba", 0.8875, 0.4298, 0.6236], ["O", 0.5024, 0.0233, 0.5965], ["O", 0.5899, 0.3549, 0.6408], ["Ba", 0.0976, 0.127, 0.7091], ["O", 0.1833, 0.3253, 0.9675], ["O", 0.9988, 0.507, 0.9666], ["Ga", 0.378, 0.3417, 0.8912], ["O", 0.0227, 0.1257, 0.7764], ["O", 0.3001, 0.8089, 0.7918], ["O", 0.5046, 0.9178, 0.7398], ["O", 0.4715, 0.3055, 0.9224], ["Ba", 0.61, 0.6725, 0.8267], ["Ga", 0.7615, 0.4261, 0.6952], ["Ba", 0.7471, 0.4705, 0.8923], ["O", 0.3829, 0.7625, 0.9139], ["O", 0.1699, 0.8232, 0.9651], ["O", 0.2036, 0.6839, 0.7324], ["Ba", 0.2023, 0.4072, 0.7972]]}, "definitions": "The barrier for holes is the channel's valence edge less the insulator's, and that for electrons is the insulator's conduction edge less the channel's. By our own rule, the glass's valence edge passes over one filled level for every 20 anions, which in oxides usually puts it 0.2 to 0.7 eV under the highest, and with nitrogen can put it further. Its conduction edge passes over up to as many empty levels that are spread over fewer than ten atoms.", "run_times": ["r²SCAN and HSE06 on the channel's crystal (8 atoms): 8 s on 16 vCPUs (Intel Xeon).", "melt, quench and vibrations of the glass with PET-MAD, 6 runs (108 atoms): 1,733 to 1,853 s each on 4 vCPUs (AMD EPYC).", "r²SCAN relaxation of the glass in the DFT code, 6 runs (108 atoms): 305 to 753 s each on 16 vCPUs (AMD EPYC, Intel Xeon).", "levels of the glass in the DFT code, once with HSE06 and twice with dielectric-dependent PBE0, 6 runs (108 atoms): 420 to 962 s each on 16 vCPUs (AMD EPYC, Intel Xeon).", "melt and quench of the insulator on the channel with PET-MAD, 10 runs (279 atoms): 776 to 3,261 s each on 16 vCPUs (AMD EPYC, Intel Xeon).", "r²SCAN relaxation of the stack in the DFT code, 10 runs (375 atoms): 189 to 953 s each on 16 vCPUs (AMD EPYC, Intel Xeon)."]}